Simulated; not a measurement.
{"title": "Sb in place of Si, by its depth in H-covered Si(001)-2×1, strained by +3.0% in its plane", "sort": "surface segregation", "process": "epitaxy on Si from the vapour, or its doping, pretreatment or contamination", "equation": "Sb (deep) + Si (shallow) → Sb (shallow) + Si (deep)", "surface": "H-covered Si(001)-2×1, strained by +3.0% in its plane: rows of dimers, eight to a cell. Each dangling bond bears H.", "series": [{"series": "surface segregation, as the dopant changes (crystal: Si; face: (001)-2×1; cover: H; strain: strained by +3.0% in its plane)", "what_changes": "the dopant", "here": "Sb"}, {"series": "surface segregation, as the strain changes (dopant: Sb; crystal: Si; face: (001)-2×1; cover: H)", "what_changes": "the strain", "here": "strained by +3.0% in its plane"}, {"series": "surface segregation, as the cover changes (dopant: Sb; crystal: Si; face: (001)-2×1; strain: strained by +3.0% in its plane)", "what_changes": "the cover", "here": "H"}], "method": {"slab": "The slab has 14 atomic layers, and was built, before its strain, at the bulk's r²SCAN+rVV10 lattice constants. Its lowest two layers are held, as is the underside's ending of H. The top's reconstruction and cover were chosen, and weren't tested against others. The dopant was relaxed from the lattice's sites. No other form, such as an interstitial, was searched for. For this record DFT relaxed all but the 64 held atoms of the slab's 272 (Si₂₂₃SbH₄₈), in a periodic cell of 15.84 by 15.84 Å at 90° (2.51 nm²) that is 32.5 Å high.", "dft": "Plane-wave PAW DFT in our DFT code, with a cutoff of 510 eV (around which the plane waves fade out), the single k-point (0.25, 0.25), Gaussian smearing of 0.02 eV and a dipole correction. Each gas is one molecule in a box, at the same cutoff. Structures were converged on r²SCAN+rVV10's own forces, to 0.03 eV/Å unless a doubt says otherwise, by our optimiser, in which a learned potential only chooses the next point. Each energy is then a single point with a search for lower electronic states, magnetic ones included. The values in HSE06-D3(BJ), rev-vdW-DF2 and RPBE are such single points on r²SCAN+rVV10's structures, and not those methods' own minima or saddles. RPBE has no dispersion term, so can put a state that dispersion binds, as it does a large adsorbed molecule, far too high.", "search": "Each slab was relaxed by DFT from the built lattice, with no search for rebuilt forms, so a lower form may exist."}, "known_errors": ["This sort of step missed our check against measurements. Against 6 measured segregation enthalpies on Si(001) and Ge(001), r²SCAN+rVV10 was off by 0.29 eV on average (53% of their mean size), and too low in 4. On the same structures the error was 0.30 eV (53%) in HSE06-D3(BJ), 0.26 eV (47%) in rev-vdW-DF2, 0.28 eV (51%) in RPBE. Of 9 differences over 0.3 eV between those cases, r²SCAN+rVV10 had the right sign in 8, and was off by 0.39 eV (72%) on average. The references are all one laboratory's, from growth that may not have reached equilibrium, and no compound was checked.", "On our structures, mostly of non-metals, VASP's single points repeated 133 of r²SCAN+rVV10's barriers to 0.008 eV on average (1% of their mean size), and 159 reaction energies to 0.012 eV (1%). A finer k-mesh moved such values by under 0.01 eV on average (under 1%), and by 0.17 eV at most.", "Segregation energies can depend more on the k-mesh than that average, where the dopant gives a carrier. A dopant can also give its carrier to the surface's own states, and its energy then needn't have levelled off by the deep reference's layer.", "Energies are electronic ones, extrapolated to no smearing, with no zero-point, thermal or entropy terms and no spin–orbit coupling. They hold for this slab and coverage, and the slab's size wasn't varied for this case."], "values": [{"quantity": "segregation energy to the top atomic layer", "definition": "The neutral slab's energy with the Sb atom there, less that with it in the ninth atomic layer, so it's negative where the shallower site is favoured. There is one Sb atom to 251 Å² of the face, so neither state is the dilute bulk's. In a covered site the Sb atom starts bonded to that site's H.", "eV": {"r²SCAN+rVV10": 0.29, "HSE06-D3(BJ)": 0.36, "rev-vdW-DF2": 0.26, "RPBE": 0.25}, "agreement": "The slab's 3 methods with dispersion agree on the sign, and span 0.10 eV, or 34% of r²SCAN+rVV10's value. RPBE, without dispersion, has the same sign as r²SCAN+rVV10."}, {"quantity": "segregation energy to the second atomic layer", "definition": "As for the value before, at this site.", "eV": {"r²SCAN+rVV10": -0.11, "HSE06-D3(BJ)": -0.05, "rev-vdW-DF2": -0.12, "RPBE": -0.11}, "agreement": "The slab's 3 methods with dispersion agree on the sign, and span 0.07 eV, or 64% of r²SCAN+rVV10's value. RPBE, without dispersion, has the same sign as r²SCAN+rVV10."}, {"quantity": "segregation energy to the third atomic layer (between the dimer rows)", "definition": "As for the value before, at this site.", "eV": {"r²SCAN+rVV10": -0.14, "HSE06-D3(BJ)": -0.1, "rev-vdW-DF2": -0.14, "RPBE": -0.15}, "agreement": "The slab's 3 methods with dispersion agree on the sign, and span 0.04 eV, or 29% of r²SCAN+rVV10's value. RPBE, without dispersion, has the same sign as r²SCAN+rVV10."}, {"quantity": "segregation energy to the third atomic layer (under a dimer row)", "definition": "As for the value before, at this site.", "eV": {"r²SCAN+rVV10": 0.09, "HSE06-D3(BJ)": 0.1, "rev-vdW-DF2": 0.07, "RPBE": 0.06}, "agreement": "The slab's 3 methods with dispersion agree on the sign, and span 0.03 eV. RPBE, without dispersion, has the same sign as r²SCAN+rVV10."}, {"quantity": "segregation energy to the fourth atomic layer (between the dimer rows)", "definition": "As for the value before, at this site.", "eV": {"r²SCAN+rVV10": -0.12, "HSE06-D3(BJ)": -0.09, "rev-vdW-DF2": -0.11, "RPBE": -0.12}, "agreement": "The slab's 3 methods with dispersion agree on the sign, and span 0.03 eV, or 25% of r²SCAN+rVV10's value. RPBE, without dispersion, has the same sign as r²SCAN+rVV10."}, {"quantity": "segregation energy to the fourth atomic layer (under a dimer row)", "definition": "As for the value before, at this site.", "eV": {"r²SCAN+rVV10": 0.09, "HSE06-D3(BJ)": 0.09, "rev-vdW-DF2": 0.09, "RPBE": 0.08}, "agreement": "The slab's 3 methods with dispersion agree on the sign, and span 0.00 eV. RPBE, without dispersion, has the same sign as r²SCAN+rVV10."}, {"quantity": "segregation energy to the sixth atomic layer", "definition": "As for the value before, at this site.", "eV": {"r²SCAN+rVV10": -0.03, "HSE06-D3(BJ)": -0.03, "rev-vdW-DF2": -0.02, "RPBE": -0.03}, "agreement": "The slab's 3 methods with dispersion agree on the sign, and span 0.01 eV."}, {"quantity": "segregation energy to the top atomic layer, with that site's H gone to the gas as ½ H₂", "definition": "The energy of the slab with a bare Sb atom in its top layer and of half a H₂ molecule, less that of the wholly covered slab with the Sb atom in the ninth atomic layer.", "eV": {"r²SCAN+rVV10": -0.93, "HSE06-D3(BJ)": -0.8, "rev-vdW-DF2": -1.02, "RPBE": -1.23}, "agreement": "The slab's 3 methods with dispersion agree on the sign, and span 0.22 eV, or 24% of r²SCAN+rVV10's value. RPBE, without dispersion, has the same sign as r²SCAN+rVV10."}], "notes": ["HSE06-D3(BJ)'s values are less sure, since the program warned of the state “Sb in the top atomic layer”, the state “Sb in the second atomic layer”, the state “Sb in the third atomic layer (between the dimer rows)”, the state “Sb in the third atomic layer (under a dimer row)”, the state “Sb in the fourth atomic layer (between the dimer rows)”, the state “Sb in the fourth atomic layer (under a dimer row)”, the state “Sb in the sixth atomic layer” and the state “Sb in the ninth atomic layer” (gap may close).", "In HSE06-D3(BJ) the atoms' moments differ much from r²SCAN+rVV10's in the state “Sb in the fourth atomic layer (between the dimer rows)”, the state “Sb in the sixth atomic layer” and the state “Sb in the ninth atomic layer”."], "states": {"about": "All of these are r²SCAN+rVV10's, unless a key names another method. An atom's number is its place in the cell, and a bonded neighbour is any atom within about 1.3 times the sum of the covalent radii, which at a saddle can be a mere contact. Bader's charges are left out where their basins were doubtful, and on a slab with covalent bonds between like atoms, where their signs can mislead. Löwdin's are on another scale, and are too positive by the electrons that their orbitals miss, as their mean shows. Atoms' moments are Hirshfeld's. A slab's gap and edges are those of the whole thin slab at its k-points, surface states and underside included, so they aren't the material's own. Those points omit Γ, so they can overstate even the slab's gap, and serve only to compare states. Where a molecule has no bound empty level, its LUMO is a state of its box. The dipole is the whole cell's, and is positive where its positive end is on top.", "each": [{"state": "Sb in the top atomic layer", "formula": "Si₂₂₃SbH₄₈", "forms_relaxed_by_dft": 1, "bonded_neighbours_Å": {"Sb11": "H271 1.70, Si23 2.60, Si27 2.61, Si12 2.64"}, "loewdin_charges_e": {"Sb11": 0.42, "mean of all atoms": 0.04}, "moments_muB": {"cell": 0.89}, "gap_eV": {"r²SCAN+rVV10": 0.05, "HSE06-D3(BJ)": 0.14}, "band_edges_from_the_vacuum_eV": {"HSE06-D3(BJ)": {"highest_filled": -3.67, "lowest_empty": -3.54}}, "dipole_e_Å": 0.53, "positions_Å": "Sb11 8.68 7.92 24.08; Si12 11.31 7.92 24.02; Si23 8.02 5.76 22.79; Si27 8.02 10.08 22.79; H271 8.15 7.92 25.70"}, {"state": "Sb in the second atomic layer", "formula": "Si₂₂₃SbH₄₈", "forms_relaxed_by_dft": 1, "bonded_neighbours_Å": {"Sb23": "Si39 2.60, Si11 2.61, Si7 2.61, Si38 2.64"}, "loewdin_charges_e": {"Sb23": 0.28, "mean of all atoms": 0.04}, "moments_muB": {"cell": 0.87}, "gap_eV": {"r²SCAN+rVV10": 0.04, "HSE06-D3(BJ)": 0.13}, "band_edges_from_the_vacuum_eV": {"HSE06-D3(BJ)": {"highest_filled": -3.74, "lowest_empty": -3.61}}, "dipole_e_Å": 0.42, "positions_Å": "Si7 8.79 3.76 24.15; Si11 8.79 8.12 24.15; Sb23 8.00 5.94 22.97; Si38 5.75 5.94 21.58; Si39 10.01 5.94 21.33"}, {"state": "Sb in the third atomic layer (between the dimer rows)", "formula": "Si₂₂₃SbH₄₈", "forms_relaxed_by_dft": 1, "bonded_neighbours_Å": {"Sb38": "Si54 2.62, Si58 2.62, Si22 2.62, Si23 2.62"}, "loewdin_charges_e": {"Sb38": 0.32, "mean of all atoms": 0.04}, "moments_muB": {"cell": 0.66}, "gap_eV": {"r²SCAN+rVV10": 0.03, "HSE06-D3(BJ)": 0.11}, "band_edges_from_the_vacuum_eV": {"HSE06-D3(BJ)": {"highest_filled": -3.76, "lowest_empty": -3.65}}, "dipole_e_Å": 0.37, "positions_Å": "Si22 3.63 5.94 23.00; Si23 8.24 5.94 23.00; Sb38 5.94 5.94 21.74; Si54 5.94 3.80 20.23; Si58 5.94 8.08 20.23"}, {"state": "Sb in the third atomic layer (under a dimer row)", "formula": "Si₂₂₃SbH₄₈", "forms_relaxed_by_dft": 1, "bonded_neighbours_Å": {"Sb39": "Si59 2.56, Si55 2.56, Si24 2.58, Si23 2.58"}, "loewdin_charges_e": {"Sb39": 0.33, "mean of all atoms": 0.04}, "moments_muB": {"cell": 0.83}, "gap_eV": {"r²SCAN+rVV10": 0.04, "HSE06-D3(BJ)": 0.12}, "band_edges_from_the_vacuum_eV": {"HSE06-D3(BJ)": {"highest_filled": -3.79, "lowest_empty": -3.67}}, "dipole_e_Å": 0.34, "positions_Å": "Si23 7.93 5.94 23.02; Si24 11.87 5.94 23.02; Sb39 9.90 5.94 21.35; Si55 9.90 3.77 19.98; Si59 9.90 8.10 19.98"}, {"state": "Sb in the fourth atomic layer (between the dimer rows)", "formula": "Si₂₂₃SbH₄₈", "forms_relaxed_by_dft": 1, "bonded_neighbours_Å": {"Sb58": "Si74 2.61, Si75 2.61, Si42 2.61, Si38 2.61"}, "loewdin_charges_e": {"Sb58": 0.32, "mean of all atoms": 0.04}, "gap_eV": {"r²SCAN+rVV10": 0.02, "HSE06-D3(BJ)": 0.1}, "band_edges_from_the_vacuum_eV": {"HSE06-D3(BJ)": {"highest_filled": -3.78, "lowest_empty": -3.68}}, "dipole_e_Å": 0.3, "positions_Å": "Si38 5.94 5.77 21.82; Si42 5.94 10.06 21.82; Sb58 5.94 7.92 20.34; Si74 3.85 7.92 18.77; Si75 8.03 7.92 18.77"}, {"state": "Sb in the fourth atomic layer (under a dimer row)", "formula": "Si₂₂₃SbH₄₈", "forms_relaxed_by_dft": 1, "bonded_neighbours_Å": {"Sb59": "Si39 2.56, Si43 2.56, Si76 2.56, Si75 2.56"}, "loewdin_charges_e": {"Sb59": 0.32, "mean of all atoms": 0.04}, "moments_muB": {"cell": 0.63}, "gap_eV": {"r²SCAN+rVV10": 0.03, "HSE06-D3(BJ)": 0.11}, "band_edges_from_the_vacuum_eV": {"HSE06-D3(BJ)": {"highest_filled": -3.81, "lowest_empty": -3.7}}, "dipole_e_Å": 0.29, "positions_Å": "Si39 9.90 5.77 21.49; Si43 9.90 10.06 21.49; Sb59 9.90 7.92 20.10; Si75 7.69 7.92 18.79; Si76 12.10 7.92 18.79"}, {"state": "Sb in the sixth atomic layer", "formula": "Si₂₂₃SbH₄₈", "forms_relaxed_by_dft": 1, "bonded_neighbours_Å": {"Sb87": "Si102 2.57, Si71 2.59, Si75 2.59, Si103 2.60"}, "loewdin_charges_e": {"Sb87": 0.32, "mean of all atoms": 0.04}, "gap_eV": {"r²SCAN+rVV10": 0.01, "HSE06-D3(BJ)": 0.1}, "dipole_e_Å": 0.16, "positions_Å": "Si71 7.87 3.80 19.01; Si75 7.87 8.08 19.01; Sb87 7.88 5.94 17.56; Si102 5.77 5.94 16.09; Si103 10.07 5.94 16.17"}, {"state": "Sb in the ninth atomic layer", "formula": "Si₂₂₃SbH₄₈", "forms_relaxed_by_dft": 1, "bonded_neighbours_Å": {"Sb139": "Si122 2.58, Si151 2.58, Si155 2.58, Si123 2.59"}, "loewdin_charges_e": {"Sb139": 0.32, "mean of all atoms": 0.04}, "gap_eV": {"r²SCAN+rVV10": 0.0, "HSE06-D3(BJ)": 0.1}, "dipole_e_Å": -0.02, "positions_Å": "Si122 5.77 7.92 15.01; Si123 10.07 7.92 15.06; Sb139 7.93 7.92 13.61; Si151 7.93 5.78 12.15; Si155 7.93 10.06 12.15"}, {"state": "Sb in the top atomic layer, without that site's H", "formula": "Si₂₂₃SbH₄₇", "forms_relaxed_by_dft": 1, "bonded_neighbours_Å": {"Sb11": "Si27 2.64, Si23 2.64, Si12 2.67"}, "loewdin_charges_e": {"Sb11": 0.08, "mean of all atoms": 0.04}, "gap_eV": {"r²SCAN+rVV10": 1.06, "HSE06-D3(BJ)": 1.48}, "band_edges_from_the_vacuum_eV": {"r²SCAN+rVV10": {"highest_filled": -5.01, "lowest_empty": -3.95}, "HSE06-D3(BJ)": {"highest_filled": -5.22, "lowest_empty": -3.74}}, "dipole_e_Å": 0.11, "positions_Å": "Sb11 8.55 7.92 24.51; Si12 11.18 7.92 24.09; Si23 8.05 5.91 22.88; Si27 8.05 9.93 22.88"}, {"state": "H₂ in the gas", "formula": "H₂", "bonded_neighbours_Å": {"H1": "H2 0.74"}, "loewdin_charges_e": {"H1": 0.04, "mean of all atoms": 0.04}, "homo_lumo_gap_eV": {"r²SCAN+rVV10": 10.91, "HSE06-D3(BJ)": 11.48}}]}, "run_times": ["a run of our DFT code that needed more memory, 8 runs (272 atoms): 410 to 1,233 s each on 16 vCPUs (AMD EPYC, Intel Xeon).", "r²SCAN+rVV10 relaxation in our DFT code, with the learned potential PET-MAD choosing the steps, 8 runs (272 atoms): 265 to 852 s each on 32 vCPUs (AMD EPYC, Intel Xeon).", "r²SCAN+rVV10 single point in our DFT code, with a search for lower electronic states, 9 runs (271 to 272 atoms): 246 to 1,707 s each on 16 vCPUs (AMD EPYC, Intel Xeon).", "r²SCAN+rVV10 relaxation in our DFT code, with the learned potential PET-MAD choosing the steps (271 atoms): 263 s on 16 vCPUs (Intel Xeon).", "r²SCAN+rVV10 relaxation of a molecule in our DFT code, with the learned potential PET-MAD choosing the steps (2 atoms): 15 s on 8 vCPUs (AMD EPYC).", "r²SCAN+rVV10 single point of a molecule in our DFT code, with a search for lower electronic states (2 atoms): 18 s on 8 vCPUs (AMD EPYC).", "rev-vdW-DF2 single point in our DFT code, with a search for lower electronic states, 9 runs (271 to 272 atoms): 228 to 475 s each on 16 vCPUs (AMD EPYC, Intel Xeon).", "RPBE single point in our DFT code, with a search for lower electronic states, 9 runs (271 to 272 atoms): 193 to 674 s each on 16 vCPUs (AMD EPYC, Intel Xeon).", "HSE06-D3(BJ) single point in our DFT code, with a search for lower electronic states, 9 runs (271 to 272 atoms): 36 to 46 s each on one H100.", "rev-vdW-DF2 single point of a molecule in our DFT code, with a search for lower electronic states (2 atoms): 9 s on 8 vCPUs (AMD EPYC).", "RPBE single point of a molecule in our DFT code, with a search for lower electronic states (2 atoms): 6 s on 8 vCPUs (AMD EPYC).", "HSE06-D3(BJ) single point of a molecule in our DFT code, with a search for lower electronic states (2 atoms): 9 s on 8 vCPUs (AMD EPYC).", "ωB97M-V single point of a molecule in our DFT code, with a search for lower electronic states (2 atoms): 22 s on 8 vCPUs (AMD EPYC)."]}